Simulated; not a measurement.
{"formula": "SrBe2N2", "space_group": "I4/mcm", "property": "point defect", "of": {"defect": "Sr vacancy"}, "method": {"name": "r²SCAN supercell at one k-point, searched from several starting structures in PBEsol, corrected for its size, and set against HSE06's band edges", "program": "VASP 6.6.1, with our DFT code for the band edges and the permittivity, and pydefect 0.10.1 for the correction", "known_error": "This sort of defect wasn't checked systematically, but donors' levels deeper than 0.1 eV were 0.4 eV from measured ones on average, and anion vacancies' 0.6 eV, and localised holes were up to 0.8 eV too deep; formation energies were 0.5 eV off for Schottky and Frenkel pairs, nearly all in halides, and a like calculation of neutral oxygen vacancies was 0.8 eV off."}, "notes": ["Charges from +2 to −2 were calculated, in a supercell of 80 atoms whose images lie 10.9 Å apart. There, at one mean-value k-point, away from Γ, VASP relaxed eight defect structures with PBEsol, and then, with r²SCAN, the best at each charge that the defect held. A relaxation stops, often at its first step in the second functional, once it is predicted to gain under 4 meV more in the first or 8 meV in the second, and that gain is counted. One that runs out of steps may have up to 50 meV left. The size correction (after Kumagai and Oba) uses a static permittivity of 10.3 to 15.2 by axis.", "At a charge of 0 or above, the vacancy's holes can bond the anions around it in many ways. So further starting structures brought those anions together, or moved one towards the empty site. The most promising new structures, if any, were also relaxed in r²SCAN, and count where it finds them clearly lower. A still lower one isn't ruled out.", "N₂ is taken as no richer than at 1000 K and 1 bar, and all else is at 0 K.", "The remaining notes are on the crystal's structure and ground state.", "The gap in r²SCAN is typically 20 to 30% too narrow, by our tests."], "caution": "Some of these results are doubtful; see the notes after them.", "structure": {"cell": {"a": 5.598, "c": 7.564}, "sites": [["Sr", "4a", 0, 0, 0.25], ["Be", "8h", 0.127, 0.627, 0], ["N", "8h", 0.3321, 0.8321, 0]], "relaxed_in": "r²SCAN", "starting_structure": "a measured one from the Crystallography Open Database"}, "values": {"host_band_gap_eV": 3.06, "stable_charges": [0, -1, -2], "further_charges_may_be_stable": true, "transition_levels": [{"charges": "0/-1", "above_valence_band_eV": null, "below_conduction_band_eV": null}, {"charges": "-1/-2", "above_valence_band_eV": 0.8, "below_conduction_band_eV": 2.26}], "formation_energy_with_fermi_level_at_valence_band_top_eV": {"0": null, "-1": 5.88, "-2": 6.68}, "formation_energy_with_fermi_level_in_mid_gap_eV": 3.61, "growth_for_these_energies": {"favours_the_defect": "most", "chemical_potentials_from_elements_at_0_K_eV": {"Sr": -1.37}, "in_equilibrium_with": ["N₂ gas at 1000 K and 1 bar", "solid Be₃N₂ from the Materials Project"]}, "opposite_growth": {"chemical_potentials_from_elements_at_0_K_eV": {"Sr": 0.0}, "in_equilibrium_with": ["elemental Sr"], "adds_to_formation_energy_eV": 1.37}, "unpaired_electrons": {"-1": 1, "-2": 0}}, "ground_state": {"method": "r²SCAN", "program": "our DFT code", "energy_above_hull_meV_per_atom": 0, "magnetic_order": "none"}, "notes_on_the_results": {"notes": ["Aligned by the mean electrostatic potential, HSE06's valence-band top lies 0.67 eV below r²SCAN's, and its conduction-band bottom 0.07 eV above r²SCAN's, whose gap is 2.33 eV with the supercell's settings. Unless it is said below, a deep level stays put while those edges move, so its depth changes by that edge's shift.", "The level (0/−1) isn't given: a further hole may well be held like the one before it, but this method can't show how deeply. At the level (−1/−2) the hole is localised on and around one N (one with 3 Be and 3 Sr neighbours), though it is at the point of spreading. Its energy is taken from the orbital that it empties, in the distorted cell with that orbital filled, since r²SCAN would spread it out, and moves with the valence-band top from r²SCAN to HSE06. In our tests holes that spread this far over their neighbours came out 0.2 to 0.3 eV too deep in a cell of the usual size. It isn't known whether the defect can turn positive.", "At a charge of −2, its 8 nearest N (at first 2.81 Å away) move about 0.15 Å outwards, and its 8 nearest Be (at first 2.91 Å away) move about 0.05 Å inwards. At a charge of −1 the defect has the localised hole. 26% of its orbital is on one N, with 39% in all on three more N, up to 5.6 Å away. The first N's 3 bonds to Be, of 1.62 to 1.65 Å, change by between −0.01 and +0.06 Å, and its 3 bonds to Sr, of 2.69 to 2.84 Å, lengthen by between 0.01 and 0.07 Å.", "The following capture's numbers are only for information, and aren't settled, since the carrier is loosely trapped, and in GaN such a one's emission came out 0.8 eV too low. At a charge of −1 the defect can capture an electron from the conduction-band bottom, which frees 2.26 eV. The atoms then move, by 1.4 amu^½ Å in mass-weighted distance, and give 0.62 eV to phonons, so the emission peaks at 1.64 eV. Of that relaxation, 0.26 eV is the correction for the cell's size, mostly for the ions' polarisation beyond it. The motion and its forces are only those within the cell. By the forces that set off that motion, the phonons' mean energy is 83 meV, and so the Huang–Rhys factor is 7.5. That makes the band 0.53 eV wide at half its height in the cold, and 0.56 eV at 300 K. The two states' parabolas cross 1.1 eV up, which is the classical barrier to capture without light. Any error in HSE06's gap passes into these energies.", "These numbers aren't settled, and are only for information. With the Fermi level at the valence-band top, the formation energy came out at 5.67 eV or less at a charge of 0. A bound isn't a run's energy, but that of the next charge with a weakly bound carrier added.", "HSE06 often makes so wide a gap too narrow, by a few tenths of an eV or, in the widest, by over 2 eV, so levels may lie further from one edge or both than is given, and one just inside the true gap may be missed. The edges' error also passes into the formation energies of charged states, and of those with a shallow or localised carrier."]}, "run_times": {"this_property": ["Our DFT code, r²SCAN single point (10 atoms, 75 k-points): 5 s on 4 vCPUs (Intel Xeon 6975P-C).", "Our DFT code, HSE06 single point with band energies (10 atoms, 75 k-points, bands at 6 k-points): 44 s on 16 vCPUs (AMD EPYC).", "Our DFT code, r²SCAN single point with band energies (10 atoms, 6×6×6 k-mesh, bands at 4 k-points): 7 s on 4 vCPUs (Intel Xeon 6975P-C).", "Our DFT code, r²SCAN DFPT Γ-point phonons, permittivity and Born charges with their ground state (10 atoms, 5×5×5 k-mesh, further k-points of its own for the field's response): 14 s on 16 vCPUs (AMD EPYC).", "pydefect, finite-size charge corrections, 8 runs: 2 to 3 s each on 4 vCPUs, summing to 19 s.", "Its runs, timed or not, include those on the perfect crystal, and any on an element, but not those behind its hull of competing phases."]}}